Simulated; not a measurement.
{"formula": "CaFeSn(PO4)3", "space_group": "R3c", "property": "band gap", "method": {"name": "HSE06, without phonons or spin–orbit coupling, but for the values that name the coupling", "program": "dft", "known_error": "In our tests on 44 magnetic insulators of 3d metals, HSE06 missed the measured gap, mostly an edge of absorption, by 0.7 eV on average, and was usually too wide."}, "notes": ["Excitations within a partly filled d shell can absorb light far below this gap.", "That is with the moments along c, and is only an estimate, since a magnet's band edges may be other states in the two methods.", "Coordinates of k are in the reciprocal axes of the conventional cell.", "The remaining notes are on the crystal's structure and ground state.", "r²SCAN+U can choose the wrong magnetic order, or give one to a crystal that really has none."], "structure": {"cell": {"a": 8.639, "c": 21.997}, "sites": [["Ca", "6a", 0, 0, -0.0001], ["Fe", "6a", 0, 0, 0.1445], ["Sn", "6a", 0, 0, 0.35], ["P", "18b", 0.0013, 0.2936, 0.246], ["O", "18b", 0.0072, 0.1973, 0.1894], ["O", "18b", 0.0172, 0.184, 0.9134], ["O", "18b", 0.1423, 0.4566, 0.9719], ["O", "18b", 0.1686, 0.4789, 0.2472]], "relaxed_in": "r²SCAN+U (U = 2.5 eV on Fe)", "starting_structure": "a calculated one from the Materials Project"}, "values": {"band_gap_eV": 4.07, "gap_type": "direct", "valence_top_at": "Γ", "conduction_bottom_at": "Γ", "least_direct_gap_eV": 4.07, "band_gap_with_spin_orbit_eV": 4.07, "sizes_of_the_largest_moments_within_atomic_spheres_μB": {"Fe": 4.08}}, "ground_state": {"method": "r²SCAN+U", "program": "dft", "energy_above_hull_meV_per_atom": 0, "band_gap_eV": 2.9, "band_gap_with_spin_orbit_eV": 2.9, "magnetic_order": "antiferromagnetic"}, "notes_on_the_results": {"notes": ["The conduction bands are as low at the zone-boundary point k = (0, 0, 1.5), to within 0.01 eV.", "Spin–orbit coupling doesn't change the gap in r²SCAN+U on this structure, and so is taken not to change HSE06's."]}, "run_times": {"this_property": ["HSE06 single point with band energies (36 atoms, 16 k-points, bands at 2 k-points, spin-polarised): 2.0 min on 16 vCPUs (AMD EPYC)."]}}